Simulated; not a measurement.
{"formula": "BaBiSbO6", "space_group": "P-31c", "property": "point defect", "of": {"defect": "F on O's site"}, "method": {"name": "r²SCAN supercell at one k-point, searched from several starting structures in PBEsol, corrected for its size, and set against HSE06's band edges", "program": "VASP 6.6.1, with our DFT code for the band edges and the permittivity, and pydefect 0.10.1 for the correction"}, "notes": ["Charges from +1 to −1 were calculated, in a supercell of 54 atoms whose images lie 9.5 Å apart. There, at one mean-value k-point, away from Γ, VASP relaxed eleven defect structures with PBEsol, and then, with r²SCAN, the best at each charge that the defect held. A relaxation stops, often at its first step in the second functional, once it is predicted to gain under 4 meV more in the first or 8 meV in the second, and that gain is counted. One that runs out of steps may have up to 50 meV left. The size correction (after Kumagai and Oba) uses a static permittivity of 8.1 to 11.6 by axis.", "Only the nearest neighbours are listed, so longer bonds may be left out. In such a compound of Bi, HSE06's gap may be too wide as well as too narrow, and the levels' depths err with it. The edges' error also passes into the formation energies of charged states, and of those with a shallow or localised carrier.", "The remaining notes are on the crystal's structure and ground state.", "The gap in r²SCAN is typically 20 to 30% too narrow, by our tests."], "caution": "Some of these results are doubtful; see the notes after them.", "values": {"host_band_gap_eV": 3.36, "stable_charges": [1, 0], "further_charges_may_be_stable": true, "transition_levels": [{"charges": "+1/0", "above_valence_band_eV": null, "below_conduction_band_eV": null}], "formation_energy_with_fermi_level_at_valence_band_top_eV": {"+1": -1.05, "0": null, "-1": 4.42}, "formation_energy_with_fermi_level_in_mid_gap_eV": 0.63, "growth_for_these_energies": {"chemical_potentials_from_elements_at_0_K_eV": {"F": -3.02, "O": -0.15}, "in_equilibrium_with": ["solid BaBi₂O₆ (structure by analogy)", "solid BaF₂ from the Materials Project", "solid Bi₄O₇ from the Materials Project", "solid Ba₂Bi₂O₇ (structure by analogy)"]}, "unpaired_electrons": {"+1": 0, "0": 1}}, "structure": {"cell": {"a": 5.469, "c": 11.574}, "sites": [["Ba", "2b", 0, 0, 0], ["Bi", "2c", "1/3", "2/3", 0.25], ["Sb", "2d", "2/3", "1/3", 0.25], ["O", "12i", 0.0149, 0.39, 0.6507]], "relaxed_in": "r²SCAN", "starting_structure": "a calculated one from the Alexandria database"}, "ground_state": {"method": "r²SCAN", "program": "our DFT code", "energy_above_hull_meV_per_atom": 3, "magnetic_order": "none"}, "notes_on_the_results": {"notes": ["Aligned by the mean electrostatic potential, HSE06's valence-band top lies 0.77 eV below r²SCAN's, and its conduction-band bottom 0.26 eV above r²SCAN's, whose gap is 2.32 eV with the supercell's settings. These values leave out spin–orbit coupling, which widens the ground state's gap by 0.03 eV. Unless it is said below, a deep level stays put while those edges move, so its depth changes by that edge's shift.", "It isn't known whether the defect can turn negative.", "At a charge of +1, it has 1 Sb at 2.12 Å, 1 Bi at 2.31 Å and 1 Ba at 2.80 Å, where O had 1 Sb at 2.00 Å, 1 Bi at 2.11 Å and 1 Ba at 2.72 Å. At a charge of 0 the defect has the localised electron. 25% of its orbital is on one Bi, with 62% in all on five O nearby. The Bi's 5 bonds to O, of 2.09 Å, lengthen by between 0.05 and 0.12 Å, and its bond to F, of 2.31 Å, lengthens by 0.17 Å.", "At a charge of −1 it or the atoms near it can rearrange, but the best such structure that was found misses being stable by 0.11 eV where it comes nearest: it has 1 Sb at 2.06 Å, 1 Bi at 2.59 Å and 1 Ba at 2.70 Å, where O had 1 Sb at 2.00 Å, 1 Bi at 2.11 Å and 1 Ba at 2.72 Å, and lies 0.5 Å off the site.", "By these energies the crystal can't form from O₂ at 1000 K and 1 bar (−1.10 eV for O), so, of the growths that its competing phases allow, the one that needs the least of that gas is taken, whether or not it is the best. These energies put the crystal 3 meV per atom above its competing phases of other formulas, which is within the functional's error, so it is taken as level with them, which narrows the chemical potentials' range or fixes them.", "The following capture's numbers are only for information, and aren't settled, since the energy of one of its two charges isn't. At a charge of 0 the defect can capture a hole from the valence-band top, which frees 2.00 eV. The atoms then move, by 2.7 amu^½ Å in mass-weighted distance, and give 1.04 eV to phonons, so the emission peaks at 0.96 eV. Of that relaxation, 0.34 eV is the correction for the cell's size, mostly for the ions' polarisation beyond it. The motion and its forces are only those within the cell. By the forces that set off that motion, the phonons' mean energy is 55 meV, and so the Huang–Rhys factor is 19. That makes the band 0.56 eV wide at half its height in the cold, and 0.64 eV at 300 K. The two states' parabolas cross 0.22 eV up, which is the classical barrier to capture without light. Any error in HSE06's gap passes into these energies.", "At a charge of 0 the electron is loosely trapped. In our tests such ones came out up to 1.1 eV deeper than in HSE06, so that charge's energy and levels aren't settled.", "These numbers aren't settled, and are only for information. With the Fermi level at the valence-band top, the formation energy came out at 0.95 eV at a charge of 0. A localised carrier's energy is from an orbital of the distorted cell without it, and moves with its band edge from r²SCAN to HSE06. Counted from the valence-band top, the runs put the level (+1/0) at 2.00 eV.", "With the Fermi level less than 1.05 eV above the valence-band top its energy is below zero, so it would form until it had pushed the Fermi level back."], "on_the_method": {"known_error": "Twenty donors' levels were 0.15 eV from measured ones on average, but the seven deeper than 0.1 eV were 0.4 off and the worst 1.4; formation energies were 0.5 eV off for Schottky and Frenkel pairs, nearly all in halides, and a like calculation of neutral oxygen vacancies was 0.8 eV off."}}, "run_times": {"this_property": ["Our DFT code, r²SCAN single point (18 atoms, 48 k-points): 9 s on 4 vCPUs (AMD EPYC).", "Our DFT code, HSE06 single point with band energies (18 atoms, 48 k-points, bands at 1 k-point): 61 s on 16 vCPUs (AMD EPYC).", "Our DFT code, r²SCAN single point with band energies (18 atoms, 75 k-points, bands at 4 k-points): 12 s on 4 vCPUs (AMD EPYC).", "Our DFT code, r²SCAN DFPT Γ-point phonons, permittivity and Born charges with their ground state (18 atoms, 75 k-points, further k-points of its own for the field's response): 55 s on 16 vCPUs (AMD EPYC).", "pydefect, finite-size charge corrections, 14 runs: 2 to 3 s each on 4 vCPUs (AMD EPYC), summing to 39 s.", "Its runs, timed or not, include those on the perfect crystal, and any on an element, but not those behind its hull of competing phases."]}}